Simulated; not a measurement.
{"formula": "PrDyS3", "space_group": "Pnma", "property": "refractive index and optical absorption", "method": {"name": "r²SCAN by independent particles, moved to HSE06's gap, without excitons, local fields, phonons or spin–orbit coupling", "program": "our DFT code", "known_error": "We have no test with 4f electrons held in the core, and in our tests on 54 other crystals with direct gaps over 1.2 eV, it missed the refractive index measured below the gap by 3% on average."}, "notes": ["The 4f electrons of Pr and Dy are held in the core, so every transition from or to them is missing, and the real crystal can absorb light below these onsets.", "The onsets share the error of HSE06's gap. In our tests on six semiconductors with 4f electrons in the core, HSE06's gap was narrower than the measured one, mostly an edge of absorption, by 0.35 eV on average and by up to 0.6.", "The remaining notes are on the crystal's structure and ground state.", "Pr and Dy are calculated as trivalent, with their 4f electrons held in the core, so those moments and levels are left out. Their PAW files are pslibrary's, regenerated with an added f projector that was set by agreement with VASP."], "caution": "Some of these results are doubtful; see the notes after them.", "structure": {"cell": {"a": 7.431, "b": 4.013, "c": 15.433}, "sites": [["Pr", "4c", 0.1432, 0.25, 0.2005], ["Dy", "4c", 0.2696, 0.25, 0.9566], ["S", "4c", 0.0122, 0.25, 0.3957], ["S", "4c", 0.1499, 0.25, 0.7853], ["S", "4c", 0.3739, 0.25, 0.561]], "relaxed_in": "r²SCAN", "starting_structure": "a calculated one from the Alexandria database"}, "values": {"refractive_index_at_long_wavelengths": 2.63, "electronic_permittivity": 6.91, "refractive_index_at_589_nm": 2.84, "refractive_index_at_589_nm_by_polarisation": {"along a": 2.81, "along b": 2.86, "along c": 2.85}, "birefringence_at_long_wavelengths": 0.046, "birefringence_at_589_nm": 0.041, "abbe_number": null, "onset_of_direct_absorption_at_1_per_μm_eV": 2.34, "onset_above_band_gap_eV": 0.85, "onset_of_direct_absorption_at_10_per_μm_eV": 3.03, "direct_absorption_at_589_nm_per_μm": 0.89, "efficiency_of_an_ideal_solar_cell_0.5_μm_thick_by_direct_absorption_percent": 13.1}, "ground_state": {"method": "r²SCAN", "program": "our DFT code", "energy_above_hull_meV_per_atom": 1, "magnetic_order_without_4f_moments": "none"}, "notes_on_the_results": {"notes": ["Every transition is moved up by 0.45 eV, which makes the least direct gap 1.49 eV, as in HSE06. That is also its band gap.", "The transition across r²SCAN's least direct gap, at Γ, is forbidden or nearly so: its Kane energy 2|p|²/m is under 0.01 eV. The first transition at that point whose mean Kane energy is 1 eV or more lies 0.91 eV higher.", "Direct absorption that is under 1 per μm, but can still matter in a thick piece, begins at the least direct gap of 1.49 eV.", "Some polarisation reaches 1 per μm at 1.94 eV, and at 2.53 eV all of them do, a spread of 0.59 eV. By axis, it is first reached at 2.31 eV along a, 2.53 eV along b and 1.94 eV along c. In between, the strongest absorption falls back to 1.4 per μm, at 2.29 eV.", "Up to 8 eV, the mean ε₂, smoothed by 0.1 eV, has a peak of 11 at 6.0 eV.", "Light of 589 nm lies above the direct gap, so the index there is the real part of a complex one, which we haven't tested and which can change fast with the wavelength. The mean index rises by 0.1697 from 656 to 486 nm, for an Abbe number of 10.9, which doesn't count, since the crystal absorbs at or near those wavelengths.", "Sunlight (AM1.5G) offers 29.2 mA/cm² above the band gap of 1.49 eV, of which a film 500 nm thick on a mirror, with no reflection at its front, absorbs 12.2. With only the radiative loss of a perfect absorber with that gap, a film's efficiency would be 13.1%.", "The remaining notes are on the crystal's structure and ground state.", "At its size, the gap in r²SCAN is typically 20 to 40% too narrow, by our tests, and can be under half the real one."]}, "run_times": {"this_property": ["Our DFT code, HSE06 single point with band energies (20 atoms, 32 k-points, bands at 3 k-points): 2.7 min on 32 vCPUs (Intel Xeon).", "Our DFT code, r²SCAN single point with independent-particle optics (20 atoms, 36 k-points, 18-point k-mesh for the optics, 206 bands, k·p interpolation between the k-points): 2.4 min on 4 vCPUs (Intel Xeon).", "Our DFT code, r²SCAN single point with independent-particle optics (20 atoms, 36 k-points, 1 k-point for the optics, 70 empty bands): 49 s on 4 vCPUs (Intel Xeon).", "Together these used 98 vCPU-minutes."]}}